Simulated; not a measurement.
{"formula": "HgCrAsO6", "space_group": "P312", "property": "relaxed structure and formation energy", "method": {"name": "r²SCAN+U (U = 1 eV on Cr)", "program": "dft", "known_error": "On oxides and halides with a U in our tests, it missed measured formation enthalpies by 0.03 eV per atom and volumes by 1% on average. Its competing phases and elements may have used any of our builds. Put on one zero, their energies agreed within 0.13 meV per atom in nine of ten, but about one magnetic run in fifty ended in another state."}, "notes": ["A learned potential took the relaxation's first steps, and DFT finished it. No distortion of lower symmetry was looked for, except any that an order of spins or orbitals brings, so the crystal may be unstable against one.", "The values with spin–orbit coupling rest on a further run, with no atom moved and the spins started along c. All the others leave it out.", "The hull is built from a list of measured and predicted phases of these elements, in the same method. Most of those were relaxed by a learned potential and then loosely by DFT, which in a few left the potential's cell as it was.", "The energies of the metals with a U, and of O₂, F₂ and Cl₂, each have a shift that is fitted to measured formation enthalpies.", "Our list of phases has no other structure of this formula, so none was compared.", "r²SCAN+U can choose the wrong magnetic order, or give one to a crystal that really has none."], "caution": "Some of these results are doubtful; see the notes after them.", "values": {"formation_energy_eV_per_atom": -1.287, "energy_above_hull_meV_per_atom": 95, "band_gap_eV": 0.0, "states_at_fermi_level_per_eV_per_atom": 0.03, "unenhanced_sommerfeld_coefficient_mJ_per_K2_per_mol_of_atoms": 0.06, "density_g_per_cm3": 6.85, "volume_Å3_per_atom": 11.4, "magnetic_order": "ferromagnetic", "kind_of_order_is_decided_in_this_method": true, "net_moment_μB_per_formula_unit": 1.0, "formation_energy_with_spin_orbit_eV_per_atom": -1.282, "band_gap_with_spin_orbit_eV": 0.0, "states_at_fermi_level_with_spin_orbit_per_eV_per_atom": 0.03, "dimensions_of_bonding": 3, "is_polar": false, "nearest_neighbours_Å": {"As–O": 1.83, "Cr–O": 1.86, "Hg–O": 2.37}, "neighbours": {"Hg": "6 O at 2.37 Å [HgO₆ octahedron]", "Cr": "6 O at 1.86 Å [CrO₆ octahedron, angles 78 to 99°]", "As": "6 O at 1.83 Å [AsO₆ octahedron, angles 80 to 99°]", "O": "1 As at 1.83 Å, 1 Cr at 1.86 Å (As–O–Cr 101°) and 1 Hg at 2.37 Å"}, "shortest_distances_of_other_pairs_Å": {"Hg–Cr": 3.75}, "lowest_mixture_of_other_formulas": [{"formula": "HgAs2O6", "space_group": "P-31m", "share_of_atoms": 0.5, "formation_energy_eV_per_atom": -1.236, "structure_is_from": "the Materials Project"}, {"formula": "HgCrO4", "space_group": "P2_1/c", "share_of_atoms": 0.333, "formation_energy_eV_per_atom": -1.252, "structure_is_from": "the Materials Project"}, {"formula": "CrO2", "space_group": "P4_2/mnm", "share_of_atoms": 0.167, "formation_energy_eV_per_atom": -2.077, "structure_is_from": "the Materials Project"}], "energy_above_that_mixture_meV_per_atom": 95}, "structure": {"cell": {"a": 4.924, "c": 4.887}, "sites": [["Hg", "1a", 0, 0, 0], ["Cr", "1d", "1/3", "2/3", 0.5], ["As", "1f", "2/3", "1/3", 0.5], ["O", "6l", 0.3875, 0.0047, 0.7104]], "relaxed_in": "r²SCAN+U (U = 1 eV on Cr)", "before_relaxation": {"source": "a calculated one from the Alexandria database", "space_group": "P312", "cell": {"a": 5.009, "c": 4.984}, "sites": [["Hg", "1a", 0, 0, 0], ["Cr", "1d", "1/3", "2/3", 0.5], ["As", "1f", "2/3", "1/3", 0.5], ["O", "6l", 0.3869, 0.0045, 0.7097]]}}, "notes_on_the_results": {"notes": ["The states at the Fermi level are averaged over about 0.1 eV. Its bands overlap so little that this average may be what gives it most of them, so they and the Sommerfeld coefficient are only rough.", "Through its 6 O, Hg shares corners with 6 Cr and 6 As. Through its 6 O, Cr shares edges with 3 As, and corners with 6 Hg. Through its 6 O, As shares edges with 3 Cr, and corners with 6 Hg.", "The formation energy is relative to solid Hg, Cr's fitted energy, black As (not its usual form) and O₂'s fitted energy.", "Occupations of the d shells' natural orbitals, out of 1 for each spin, with U = 1 eV on Cr: Cr, majority 0.95, 0.48 × 2, 0.41 × 2 and minority 0.38 × 2, 0.26 × 2, 0.16.", "The electrons with a U may settle in several states, and this is the lowest that a search found in this cell.", "Any gap is under 0.05 eV, as the valence and conduction bands touch or nearly do.", "With spin–orbit coupling any gap is at most 0.01 eV.", "The crystal comes out as a metal with its U, which suits insulators: a U favours moments, and an order of charges or orbitals that would open a gap can be missed."]}, "run_times": {"relaxation_and_ground_state": ["The learned potential PET-OMat, first guess at the structure, which DFT may not use (9 atoms): 7 s on 4 vCPUs (AMD EPYC).", "r²SCAN+U single point, 22 runs: from 10 s (9 atoms, 6×6×6 k-mesh, light settings) to 36 s (9 atoms, 384 k-points, spin-polarised, light settings) on 4 vCPUs (Intel Xeon), summing to 8.0 min.", "r²SCAN+U single point, 10 runs (spin-polarised): from 10 s (18 atoms, 150 k-points, light settings) to 75 s (36 atoms, 128 k-points) on 16 vCPUs (Intel Xeon), summing to 5.0 min.", "r²SCAN+U search for the lowest filling of the orbitals, 2 runs (9 atoms, 3×3×3 k-mesh, spin-polarised, light settings): 12 s to 1.8 min each on 4 vCPUs (Intel Xeon).", "r²SCAN+U relaxation, 2 runs (9 atoms, spin-polarised): 13 s (8×8×8 k-mesh, 2 steps) and 16 s (6×6×6 k-mesh, 6 steps) on 16 vCPUs (Intel Xeon).", "r²SCAN+U single point with band energies, 2 runs (9 atoms, 8×8×8 k-mesh, spin-polarised): 18 s (bands at 141 k-points) and 29 s (bands at 920 k-points) on 16 vCPUs.", "r²SCAN+U single point with band energies, 3 runs (9 atoms, 8×8×8 k-mesh, spin-polarised): from 34 s (bands at 12 k-points) to 42 s (bands at 30 k-points) on 4 vCPUs (Intel Xeon), summing to 1.9 min.", "r²SCAN+U single point with density of states (9 atoms, 6×6×6 k-mesh, 12×12×12 k-mesh for the density of states, spin-polarised): 23 s on 16 vCPUs (Intel Xeon).", "r²SCAN+U+SOC single point with density of states (9 atoms, 6×6×6 k-mesh, 12×12×12 k-mesh for the density of states): 2.0 min on 16 vCPUs (Intel Xeon).", "r²SCAN+U+SOC single point with band energies (9 atoms, 6×6×6 k-mesh, bands at 19 k-points): 19 s on 16 vCPUs (Intel Xeon).", "Together these used 3.2 vCPU-hours."]}}